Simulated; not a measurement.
{"formula": "Pb2InI5", "space_group": "I4/mcm", "property": "refractive index and optical absorption", "method": {"name": "r²SCAN+rVV10 by independent particles, moved to HSE06's gap, without excitons, local fields, phonons or spin–orbit coupling", "program": "dft", "known_error": "In our tests on 54 crystals with direct gaps over 1.2 eV, it missed the refractive index measured below the gap by 3% on average, while Abbe numbers were about a quarter too high, and absorption near the edge was often only half the measured."}, "notes": ["If p, d or f levels of Pb and I form a band edge, spin–orbit coupling mixes them, which can brighten a weak or forbidden transition, though not one that parity forbids.", "The onsets share the error of HSE06's gap. In our tests on ten halides of Tl or Pb, HSE06 without spin–orbit coupling missed the measured gap by 0.3 eV on average, either way.", "In our tests on five halides of Tl or Pb, HSE06's gap with the coupling was 0.4 to 1.0 eV narrower than the measured one.", "The remaining notes are on the crystal's structure and ground state.", "Without spin–orbit coupling, the gap in r²SCAN+rVV10 of a halide of Tl or Pb is typically about 10% too narrow.", "With spin–orbit coupling a gap in r²SCAN+rVV10 is usually too narrow, so it needn't be nearer the real one than the gap without."], "caution": "Some of these results are doubtful; see the notes after them.", "structure": {"cell": {"a": 8.856, "c": 15.089}, "sites": [["Pb", "8h", 0.1605, 0.6605, 0], ["In", "4a", 0, 0, 0.25], ["I", "4c", 0, 0, 0], ["I", "16l", 0.1565, 0.6565, 0.3575]], "relaxed_in": "r²SCAN+rVV10", "starting_structure": "a calculated one from the Materials Project"}, "values": {"refractive_index_at_long_wavelengths": 2.72, "electronic_permittivity": 7.37, "refractive_index_at_589_nm": 3.01, "refractive_index_at_589_nm_by_polarisation": {"across c": 3.04, "along c": 2.96}, "birefringence_at_long_wavelengths": 0.062, "birefringence_at_589_nm": 0.086, "abbe_number": null, "onset_of_direct_absorption_at_1_per_μm_eV": 2.83, "onset_above_band_gap_eV": 0.42, "onset_of_direct_absorption_at_10_per_μm_eV": 3.09, "direct_absorption_at_589_nm_per_μm": 0, "efficiency_of_an_ideal_solar_cell_0.5_μm_thick_by_direct_absorption_percent": 5.8}, "ground_state": {"method": "r²SCAN+rVV10", "program": "dft", "energy_above_hull_meV_per_atom": 16, "magnetic_order": "none"}, "notes_on_the_results": {"notes": ["Every transition is moved up by 0.36 eV, which makes the least direct gap 2.44 eV, as in HSE06. The band gap in HSE06 is 2.41 eV, and without phonons nothing is absorbed between the two.", "The transition across r²SCAN+rVV10's least direct gap, at Γ, is forbidden or nearly so: its Kane energy 2|p|²/m is under 0.01 eV. The first transition at that point whose mean Kane energy is 1 eV or more lies 0.45 eV higher.", "Direct absorption that is under 1 per μm, but can still matter in a thick piece, begins at the least direct gap of 2.44 eV.", "The polarisations' onsets lie close together: their spread, from where one reaches 1 per μm to where all do, is 0.02 eV.", "Up to 9 eV, the mean ε₂, smoothed by 0.1 eV, has peaks of 17 at 4.1 eV and 5.4 at 8.3 eV.", "The mean index rises by 0.3069 from 656 to 486 nm, for an Abbe number of 6.6, which doesn't count, since the crystal absorbs at or near those wavelengths.", "Sunlight (AM1.5G) offers 7.4 mA/cm² above the band gap of 2.41 eV, of which a film 500 nm thick on a mirror, with no reflection at its front, absorbs 3.0. With only the radiative loss of a perfect absorber with that gap, a film's efficiency would be 5.8%.", "Spin–orbit coupling, which is left out, narrows the least direct gap by 0.41 eV, and may move the onsets by as much. The absorption at 589 nm could then be much stronger. A solar cell's efficiency could be far from this one."]}, "run_times": {"this_property": ["HSE06 single point with band energies (16 atoms, 16 k-points, bands at 3 k-points): 48 s on 16 vCPUs (AMD EPYC).", "r²SCAN+rVV10 single point with independent-particle optics, 2 runs (16 atoms, 32 k-points): 61 s (1 k-point for the optics, 34 empty bands) and 12 min (100 empty bands, k·p interpolation between the k-points) on 4 vCPUs (AMD EPYC).", "Together these used 65 vCPU-minutes."]}}